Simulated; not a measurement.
{"formula": "ScNbSnC", "space_group": "P-6m2", "property": "electric field gradients and quadrupole couplings", "method": {"name": "r²SCAN", "program": "dft", "known_error": "In our tests on 74 crystals, 83 quadrupole couplings of various elements lay typically 10% from the measured ones, and within 25% four times in five, though small ones can be far off."}, "notes": ["The gradients are for atoms at rest. Vzz is the tensor's principal value of largest size. A coupling is the size of eQVzz/h, for the isotope's tabulated quadrupole moment Q (Stone, IAEA, INDC(NDS)-0833, 2021). A site's number counts its element's sites in the structure's order.", "Spin–orbit coupling is left out, which can move the gradients at and beside Sn. In our tests it moved some heavy elements' by next to nothing, and Bi's in Bi₂Se₃ by over half."], "caution": "Some of these results are doubtful; see the notes after them.", "structure": {"cell": {"a": 3.264, "c": 14.402}, "sites": [["Sc", "2g", 0, 0, 0.3283], ["Nb", "2h", "1/3", "2/3", 0.1596], ["Sn", "1a", 0, 0, 0], ["Sn", "1d", "1/3", "2/3", 0.5], ["C", "2i", "2/3", "1/3", 0.2412]], "relaxed_in": "r²SCAN", "starting_structure": "a calculated one from the Open Quantum Materials Database"}, "values": {"sites": {"Sc": {"Vzz_1e21_V_per_m2": 1.45, "asymmetry": 0.0, "isotope": "45Sc", "quadrupole_coupling_size_MHz": 7.73, "highest_NQR_line_MHz": 1.66}, "Nb": {"Vzz_1e21_V_per_m2": 2.57, "asymmetry": 0.0, "Vzz_axis": "along c", "isotope": "93Nb", "quadrupole_coupling_size_MHz": 19.9, "highest_NQR_line_MHz": 3.32}, "Sn1": {"Vzz_1e21_V_per_m2": -28.7, "asymmetry": 0.0}, "Sn2": {"Vzz_1e21_V_per_m2": -33.2, "asymmetry": 0.0}, "C": {"Vzz_1e21_V_per_m2": -0.18, "asymmetry": 0.0}}}, "ground_state": {"method": "r²SCAN", "program": "dft", "energy_above_hull_meV_per_atom": 28, "magnetic_order": "none"}, "notes_on_the_results": {"notes": ["By Löwdin's projections, Nb's d orbitals hold 4.16 electrons, and dxy + dx²−y² − (dxz + dyz)/2 − dz² is −0.07, with z along the axis of Vzz. These counts move charge from anions to cations, so they compare only between sites with like neighbours, and to about 0.03 electron. A positive imbalance makes Vzz more positive, but uneven p orbitals, which aren't counted, often outweigh it.", "At Sc, Sn1, Sn2 and C, a coarser mesh of k-points may change the gradient by up to a quarter, or by 0.04 × 10²¹ V/m² where it is small.", "The remaining notes are on the crystal's structure and ground state.", "Another structure of this formula, one from OQMD in space group P6_3mc, lies 11 meV per atom below the crystal."]}, "run_times": {"this_property": ["r²SCAN single point with electric field gradients (8 atoms, 3,750 k-points): 22 s on 16 vCPUs (Intel Xeon).", "r²SCAN single point with electric field gradients (8 atoms, 1,805 k-points): 22 s on 4 vCPUs (AMD EPYC).", "r²SCAN single point (8 atoms, 900 k-points): 22 s on 4 vCPUs (AMD EPYC).", "Together these used 8.8 vCPU-minutes."]}}